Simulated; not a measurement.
{"formula": "BiTeI", "space_group": "P3m1", "property": "the optical frequencies, with the atoms that move in each", "method": {"name": "lattice dynamics at Γ, starting from the crystal as relaxed in BLYP", "program": "our DFT code", "run_in": "BLYP", "as_run": ["Our DFT code calculated the vibrations at Γ by perturbation theory in BLYP, for the relaxed crystal."], "in_general": "The harmonic frequencies at the zone centre of the primitive cell are calculated in the ground state's own method and magnetic order, for a metal or an insulator. They leave out the longitudinal shift, anharmonicity and the rest of the zone, so they can't show that a crystal is stable. Against 15 or more crystals' measurements, r²SCAN's and HSE06's highest frequency was typically 2 or 3% off, more if soft. Our DFT code gives the force constants, or VASP the forces on displaced atoms, from which our own scripts take them. The scripts impose the crystal's symmetry and the acoustic sum rule, and find the modes.", "caveats": ["It is sometimes given in P3, a subgroup of this structure's P3m1."]}, "notes": ["Our DFT code calculated the vibrations at Γ by perturbation theory in BLYP, for the relaxed crystal."], "caution": "Some of these results are doubtful; see the notes after them.", "values": {"lowest_optical_vibration_at_Γ_in_cm⁻¹": 49, "highest_vibration_at_Γ_without_the_longitudinal_shift_in_cm⁻¹": 135}, "structure": {"cell": {"a": 4.564, "c": 11.639}, "sites": [["Bi", "1a", 0, 0, 0], ["Te", "1b", "1/3", "2/3", 0.145], ["I", "1c", "2/3", "1/3", 0.8198]], "relaxed_in": "BLYP", "starting_structure": "a calculated one from the Materials Project"}, "notes_on_the_results": {"notes": ["Optical vibrations at Γ in cm⁻¹, each with the element that has the largest share of its kinetic energy: 49 (×2, 64% I), 92 (68% I), 95 (×2, 72% Te), 135 (49% Bi). In a polar crystal these are the transverse frequencies.", "Each element's frequency in cm⁻¹, if one of its atoms moved in every primitive cell, all in step, with the other atoms held, as a root mean square over sites and directions: Bi 70, Te 89 and I 61. The root mean square of all the frequencies at Γ, with the three acoustic ones as zero, is 74 cm⁻¹."], "on_the_method": {"caveats": ["Its layers, chains or molecules are all but unbound in this functional, so its volume probably depends on where the relaxation stopped."]}}, "run_times": {"this_calculation": ["Our DFT code, BLYP DFPT Γ-point phonons with their ground state (3 atoms, 72 k-points): 53 s on 4 vCPUs (Intel Xeon)."]}}